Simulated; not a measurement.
{"formula": "C14H10N2NiO4S4", "space_group": "P-1", "property": "electric field gradients and quadrupole couplings", "method": {"name": "r²SCAN+rVV10", "program": "our DFT code", "known_error": "In our tests on 74 crystals, 83 quadrupole couplings of various elements lay typically 10% from the measured ones, and within 25% four times in five, though small ones can be far off."}, "notes": ["The gradients are for atoms at rest. Vzz is the tensor's principal value of largest size. A coupling is the size of eQVzz/h, for the isotope's tabulated quadrupole moment Q (Stone, IAEA, INDC(NDS)-0833, 2021). A site's number counts its element's sites in the structure's order.", "The gradient at Ni is less sure than the known error says. In our repeats of gradients over 0.3 × 10²¹ V/m² that passed our other checks, our DFT code's and VASP's sizes differed by over a quarter at 17 of 48 sites of Ni and 12 of 44 of Ir, against 4% of all others.", "Our tests had no ²H, and no ¹⁴N in a molecule. Where water or a CH₃, NH₃ or NH₄ group turns, a measured coupling is an average, and can be far smaller."], "caution": "Some of these results are doubtful; see the notes after them.", "structure": {"cell": {"a": 6.966, "b": 7.985, "c": 8.104, "alpha": 78.5, "beta": 69.49, "gamma": 65.38}, "sites": [["N", "2i", 0.3031, 0.6854, 0.6272], ["H", "2i", 0.0114, 0.8492, 0.5693], ["H", "2i", 0.2161, 0.275, 0.1729], ["H", "2i", 0.3875, 0.3723, 0.9578], ["H", "2i", 0.3886, 0.7526, 0.523], ["H", "2i", 0.4125, 0.482, 0.3063], ["Ni", "1a", 0, 0, 0], ["C", "2i", 0.0396, 0.3283, 0.1942], ["C", "2i", 0.0643, 0.5375, 0.9198], ["C", "2i", 0.084, 0.744, 0.6603], ["C", "2i", 0.213, 0.2067, 0.6593], ["C", "2i", 0.2949, 0.4777, 0.8776], ["C", "2i", 0.4106, 0.555, 0.7313], ["C", "2i", 0.4087, 0.0713, 0.7245], ["O", "2i", 0.248, 0.3114, 0.5304], ["O", "2i", 0.4045, 0.9303, 0.3578], ["S", "2i", 0.0445, 0.8016, 0.2233], ["S", "2i", 0.3507, 0.9336, 0.9114]], "relaxed_in": "r²SCAN+rVV10", "starting_structure": "a measured one from the Crystallography Open Database"}, "values": {"sites": {"N": {"Vzz_1e21_V_per_m2": 1.98, "asymmetry": 0.53, "Vzz_axis": "at 88° to the line to its nearest atom, an H", "isotope": "14N", "quadrupole_coupling_size_MHz": 0.977, "highest_NQR_line_MHz": 0.862}, "H1": {"Vzz_1e21_V_per_m2": 2.81, "asymmetry": 0.07, "isotope": "2H", "quadrupole_coupling_size_MHz": 0.194, "highest_NQR_line_MHz": 0.149}, "H2": {"Vzz_1e21_V_per_m2": 2.82, "asymmetry": 0.08, "isotope": "2H", "quadrupole_coupling_size_MHz": 0.195, "highest_NQR_line_MHz": 0.15}, "H3": {"Vzz_1e21_V_per_m2": 2.79, "asymmetry": 0.08, "isotope": "2H", "quadrupole_coupling_size_MHz": 0.193, "highest_NQR_line_MHz": 0.149}, "H4": {"Vzz_1e21_V_per_m2": 2.37, "asymmetry": 0.1, "isotope": "2H", "quadrupole_coupling_size_MHz": 0.164, "highest_NQR_line_MHz": 0.127}, "H5": {"Vzz_1e21_V_per_m2": 2.73, "asymmetry": 0.06, "isotope": "2H", "quadrupole_coupling_size_MHz": 0.189, "highest_NQR_line_MHz": 0.144}, "Ni": {"Vzz_1e21_V_per_m2": -12.7, "asymmetry": 0.06, "isotope": "61Ni", "quadrupole_coupling_size_MHz": 49.8, "highest_NQR_line_MHz": 24.9}, "C1": {"Vzz_1e21_V_per_m2": 3.2, "asymmetry": 0.22}, "C2": {"Vzz_1e21_V_per_m2": 3.54, "asymmetry": 0.31}, "C3": {"Vzz_1e21_V_per_m2": -3.52, "asymmetry": 0.9}, "C4": {"Vzz_1e21_V_per_m2": 3.49, "asymmetry": 0.28}, "C5": {"Vzz_1e21_V_per_m2": 2.99, "asymmetry": 0.2}, "C6": {"Vzz_1e21_V_per_m2": -3.51, "asymmetry": 0.78}, "C7": {"Vzz_1e21_V_per_m2": 3.48, "asymmetry": 0.22}, "O1": {"Vzz_1e21_V_per_m2": -14.6, "asymmetry": 0.03, "isotope": "17O", "quadrupole_coupling_size_MHz": 9.05, "highest_NQR_line_MHz": 2.71}, "O2": {"Vzz_1e21_V_per_m2": -13.6, "asymmetry": 0.16, "isotope": "17O", "quadrupole_coupling_size_MHz": 8.42, "highest_NQR_line_MHz": 2.51}, "S1": {"Vzz_1e21_V_per_m2": 13.7, "asymmetry": 0.13, "isotope": "33S", "quadrupole_coupling_size_MHz": 23.0, "highest_NQR_line_MHz": 11.5}, "S2": {"Vzz_1e21_V_per_m2": 13.2, "asymmetry": 0.12, "isotope": "33S", "quadrupole_coupling_size_MHz": 22.1, "highest_NQR_line_MHz": 11.1}}}, "ground_state": {"method": "r²SCAN+rVV10", "program": "our DFT code", "energy_above_hull_meV_per_atom": 225, "magnetic_order": "none"}, "notes_on_the_results": {"notes": ["By Löwdin's projections, N's p orbital along the axis of Vzz holds 1.19 electrons, and the two across it 1.35 each on average. These counts move charge from anions to cations, so they compare only between sites with like neighbours, and to about 0.03 electron. In our tests an imbalance of under 0.2 electron followed the gradient poorly.", "Where the asymmetry is near 1, Vzz's sign and axis say little.", "The remaining notes are on the crystal's structure and ground state.", "In our tests on crystals of molecules, so narrow a gap in r²SCAN+rVV10 was typically 40 to 50% narrower than HSE06's."]}, "run_times": {"this_property": ["Our DFT code, r²SCAN+rVV10 single point with electric field gradients (35 atoms, 120 k-points): 26 s on 16 vCPUs (AMD EPYC).", "Our DFT code, r²SCAN+rVV10 single point (35 atoms, 120 k-points): 32 s on 16 vCPUs (AMD EPYC).", "Together these used 15 vCPU-minutes."]}}